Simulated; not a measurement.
{"material": "amorphous Mg₀.₆Al₀.₄O₀.₈₇N₀.₂₂ on 4H-SiC", "family": "amorphous insulators on GaN and silicon carbide", "design": {"channel": "4H-SiC", "host": "Mg", "guest": "Al", "share": 0.4, "nitrogen": 0.2}, "what": "one periodic stack of amorphous Mg₀.₆Al₀.₄O₀.₈₇N₀.₂₂ and 4H-SiC(0001), with two interfaces", "formula": "Al24Mg36C120H24N16O60Si120", "method": "Quenched from the melt with the learned potential PET-MAD, and partly relaxed in r²SCAN with the channel's inner planes held. The barriers use this stack's line-up, HSE06 edges for the channel, and dielectric-dependent PBE0 edges for the vibrating glass. The channel is two mirrored halves, whose backs are capped with hydrogen and face each other across a gap.", "check_against_measurements": {"summary": "Barriers for holes were compared with 18 photoemission values from three groups, mostly of simple oxides on GaN. A change of insulator within one group's values was 0.63 eV off, against 1.03 eV for predicting no change, but among the metal oxides alone it was hardly better than predicting no change. Barriers for electrons failed the same check (1.6 eV off, no better than no change), and oxynitrides, the interface's own dipole and the other properties are unchecked.", "properties": {"barrier for holes": {"bar": "missed, with an error in a change of 0.63 eV, where 0.5 was allowed and predicting no change gives 1.03", "least_change_taken_as_resolved": "0.65 eV"}}, "failed": {"barrier for electrons": "an error in a change of 1.63 eV, against a bar of 0.50 and 1.60 for predicting no change"}}, "known_limit": "Against 12 measured cases on GaN and SiC, ten of this method's conduction edges were within about 0.8 eV, as often high as low. MgO's was about 3 eV too low, and that of an oxide of Al and Ti 1.5 eV too high. So a change in the barrier for electrons between insulators was no better than predicting none.", "caveats": ["By our own rule, a cell is partly crystallised if its cations' strongest Bragg peak is over half a perfect crystal's. Glassy ones have 0.15 to 0.4 of it, and some lie between.", "The hybrid's gaps of these glasses can miss those of real films by about 2 eV either way. Silica's is 9.9 eV against a measured 8.9 (Afanas'ev and Stesmans, 2000), and MgO's barriers on GaN are 2.3 eV for holes and 0.1 for electrons, against a measured 1.2 and 2.8 (Supardan and colleagues, 2019)."], "why_null": "On GaN, this method put the conduction edge about 3 eV too low for MgO, and 1.5 eV too high for an oxide of Al and Ti, so it gives no barrier for electrons for insulators like those.", "quench_ps": 13.8, "partly_crystallised": false, "strongest_bragg_peak_of_the_cations": 0.325, "barriers_ev": {"electrons": null, "holes": 1.45}, "r2scan_gap_at_one_k_point_ev": 2.578, "largest_force_left_ev_angstrom": 0.063, "structure_from_learned_potential": {"lattice_angstrom": [[9.228, 5.328, 0.0], [-9.228, 5.328, 0.0], [0.0, 0.0, 45.669]], "sites_fractional": [["Si", 0.0038, 0.5012, 0.5986], ["Si", 0.1685, 0.8345, 0.6009], ["Si", 0.0007, 0.0024, 0.6003], ["Si", 0.168, 0.3355, 0.5978], ["Si", 0.336, 0.6671, 0.5997], ["Si", 0.3347, 0.17, 0.6018], ["Si", 0.5022, 0.4986, 0.6017], ["Si", 0.6701, 0.834, 0.5996], ["Si", 0.5029, 0.0025, 0.6016], ["Si", 0.6683, 0.3302, 0.601], ["Si", 0.8359, 0.6668, 0.6012], ["Si", 0.8335, 0.1669, 0.5977], ["C", 0.1701, 0.669, 0.5863], ["C", 0.335, 0.0022, 0.5878], ["C", 0.1682, 0.1679, 0.5864], ["C", 0.3362, 0.5012, 0.5861], ["C", 0.5018, 0.8343, 0.5872], ["C", 0.5021, 0.3328, 0.5875], ["C", 0.6689, 0.6662, 0.5871], ["C", 0.8347, 0.9998, 0.5854], ["C", 0.6663, 0.1658, 0.5857], ["C", 0.8349, 0.4999, 0.587], ["C", 0.0015, 0.8347, 0.5872], ["C", 0.0014, 0.3344, 0.5852], ["Si", 0.1674, 0.6674, 0.5448], ["Si", 0.3337, 0.0008, 0.5457], ["Si", 0.1671, 0.1666, 0.5449], ["Si", 0.3342, 0.5004, 0.5448], ["Si", 0.5002, 0.8336, 0.5452], ["Si", 0.5002, 0.333, 0.5456], ["Si", 0.6671, 0.6664, 0.5454], ["Si", 0.8335, 0.9994, 0.5445], ["Si", 0.6658, 0.1663, 0.5448], ["Si", 0.8331, 0.4999, 0.5452], ["Si", 0.0, 0.8335, 0.5454], ["Si", 0.0001, 0.3336, 0.5441], ["C", 0.1667, 0.5, 0.5313], ["C", 0.3333, 0.8333, 0.5313], ["C", 0.1667, 1.0, 0.5313], ["C", 0.3333, 0.3333, 0.5313], ["C", 0.5, 0.6667, 0.5313], ["C", 0.5, 0.1667, 0.5313], ["C", 0.6667, 0.5, 0.5313], ["C", 0.8333, 0.8333, 0.5313], ["C", 0.6667, 1.0, 0.5313], ["C", 0.8333, 0.3333, 0.5313], ["C", 0.0, 0.6667, 0.5313], ["C", 0.0, 0.1667, 0.5313], ["Si", 0.1667, 0.5, 0.4898], ["Si", 0.3333, 0.8333, 0.4898], ["Si", 0.1667, 1.0, 0.4898], ["Si", 0.3333, 0.3333, 0.4898], ["Si", 0.5, 0.6667, 0.4898], ["Si", 0.5, 0.1667, 0.4898], ["Si", 0.6667, 0.5, 0.4898], ["Si", 0.8333, 0.8333, 0.4898], ["Si", 0.6667, 1.0, 0.4898], ["Si", 0.8333, 0.3333, 0.4898], ["Si", 0.0, 0.6667, 0.4898], ["Si", 0.0, 0.1667, 0.4898], ["C", 0.1667, 0.6667, 0.476], ["C", 0.3333, 0.0, 0.476], ["C", 0.1667, 0.1667, 0.476], ["C", 0.3333, 0.5, 0.476], ["C", 0.5, 0.8333, 0.476], ["C", 0.5, 0.3333, 0.476], ["C", 0.6667, 0.6667, 0.476], ["C", 0.8333, 0.0, 0.476], ["C", 0.6667, 0.1667, 0.476], ["C", 0.8333, 0.5, 0.476], ["C", 0.0, 0.8333, 0.476], ["C", 0.0, 0.3333, 0.476], ["Si", 0.1667, 0.6667, 0.4347], ["Si", 0.3333, 0.0, 0.4347], ["Si", 0.1667, 0.1667, 0.4347], ["Si", 0.3333, 0.5, 0.4347], ["Si", 0.5, 0.8333, 0.4347], ["Si", 0.5, 0.3333, 0.4347], ["Si", 0.6667, 0.6667, 0.4347], ["Si", 0.8333, 0.0, 0.4347], ["Si", 0.6667, 0.1667, 0.4347], ["Si", 0.8333, 0.5, 0.4347], ["Si", 0.0, 0.8333, 0.4347], ["Si", 0.0, 0.3333, 0.4347], ["C", 1.0, 0.5, 0.421], ["C", 0.1667, 0.8333, 0.421], ["C", 0.0, 0.0, 0.421], ["C", 0.1667, 0.3333, 0.421], ["C", 0.3333, 0.6667, 0.421], ["C", 0.3333, 0.1667, 0.421], ["C", 0.5, 0.5, 0.421], ["C", 0.6667, 0.8333, 0.421], ["C", 0.5, 1.0, 0.421], ["C", 0.6667, 0.3333, 0.421], ["C", 0.8333, 0.6667, 0.421], ["C", 0.8333, 0.1667, 0.421], ["Si", 1.0, 0.5, 0.3795], ["Si", 0.1667, 0.8333, 0.3795], ["Si", 0.0, 0.0, 0.3795], ["Si", 0.1667, 0.3333, 0.3795], ["Si", 0.3333, 0.6667, 0.3795], ["Si", 0.3333, 0.1667, 0.3795], ["Si", 0.5, 0.5, 0.3795], ["Si", 0.6667, 0.8333, 0.3795], ["Si", 0.5, 1.0, 0.3795], ["Si", 0.6667, 0.3333, 0.3795], ["Si", 0.8333, 0.6667, 0.3795], ["Si", 0.8333, 0.1667, 0.3795], ["C", 0.1667, 0.6667, 0.3657], ["C", 0.3333, 0.0, 0.3657], ["C", 0.1667, 0.1667, 0.3657], ["C", 0.3333, 0.5, 0.3657], ["C", 0.5, 0.8333, 0.3657], ["C", 0.5, 0.3333, 0.3657], ["C", 0.6667, 0.6667, 0.3657], ["C", 0.8333, 0.0, 0.3657], ["C", 0.6667, 0.1667, 0.3657], ["C", 0.8333, 0.5, 0.3657], ["C", 0.0, 0.8333, 0.3657], ["C", 0.0, 0.3333, 0.3657], ["H", 0.1667, 0.6667, 0.3423], ["H", 0.3333, 0.0, 0.3423], ["H", 0.1667, 0.1667, 0.3423], ["H", 0.3333, 0.5, 0.3423], ["H", 0.5, 0.8333, 0.3423], ["H", 0.5, 0.3333, 0.3423], ["H", 0.6667, 0.6667, 0.3423], ["H", 0.8333, 0.0, 0.3423], ["H", 0.6667, 0.1667, 0.3423], ["H", 0.8333, 0.5, 0.3423], ["H", 0.0, 0.8333, 0.3423], ["H", 0.0, 0.3333, 0.3423], ["Si", 0.0012, 0.5026, 0.0024], ["Si", 0.1626, 0.8346, 0.9997], ["Si", 0.0017, 0.0069, 0.9997], ["Si", 0.1677, 0.3393, 0.9991], ["Si", 0.3347, 0.6725, 0.9988], ["Si", 0.3264, 0.1695, 0.9981], ["Si", 0.4983, 0.5043, 0.9994], ["Si", 0.6645, 0.8382, 0.0003], ["Si", 0.5013, 0.0116, 0.9983], ["Si", 0.6681, 0.3404, 0.0024], ["Si", 0.8317, 0.6692, 0.0015], ["Si", 0.8322, 0.1714, 0.0015], ["C", 0.1678, 0.6708, 0.0136], ["C", 0.3303, 0.0036, 0.0124], ["C", 0.1656, 0.1712, 0.0139], ["C", 0.3339, 0.5062, 0.0135], ["C", 0.4991, 0.8406, 0.0129], ["C", 0.4967, 0.3352, 0.0125], ["C", 0.6656, 0.6706, 0.0137], ["C", 0.8333, 0.0037, 0.0135], ["C", 0.6667, 0.1723, 0.0147], ["C", 0.835, 0.5054, 0.0152], ["C", 0.9983, 0.8375, 0.0134], ["C", 0.9998, 0.3359, 0.0144], ["Si", 0.1676, 0.6677, 0.0552], ["Si", 0.3329, 0.0008, 0.0544], ["Si", 0.1668, 0.1674, 0.055], ["Si", 0.3335, 0.5012, 0.0548], ["Si", 0.4995, 0.8345, 0.0546], ["Si", 0.4984, 0.3331, 0.0548], ["Si", 0.6661, 0.6672, 0.0552], ["Si", 0.8336, 0.0006, 0.0552], ["Si", 0.6663, 0.167, 0.0556], ["Si", 0.8337, 0.5009, 0.0561], ["Si", 1.0, 0.8344, 0.0552], ["Si", 0.0002, 0.3335, 0.0555], ["C", 0.1667, 0.5, 0.0688], ["C", 0.3333, 0.8333, 0.0688], ["C", 0.1667, 1.0, 0.0688], ["C", 0.3333, 0.3333, 0.0688], ["C", 0.5, 0.6667, 0.0688], ["C", 0.5, 0.1667, 0.0688], ["C", 0.6667, 0.5, 0.0688], ["C", 0.8333, 0.8333, 0.0688], ["C", 0.6667, 1.0, 0.0688], ["C", 0.8333, 0.3333, 0.0688], ["C", 0.0, 0.6667, 0.0688], ["C", 0.0, 0.1667, 0.0688], ["Si", 0.1667, 0.5, 0.1103], ["Si", 0.3333, 0.8333, 0.1103], ["Si", 0.1667, 1.0, 0.1103], ["Si", 0.3333, 0.3333, 0.1103], ["Si", 0.5, 0.6667, 0.1103], ["Si", 0.5, 0.1667, 0.1103], ["Si", 0.6667, 0.5, 0.1103], ["Si", 0.8333, 0.8333, 0.1103], ["Si", 0.6667, 1.0, 0.1103], ["Si", 0.8333, 0.3333, 0.1103], ["Si", 0.0, 0.6667, 0.1103], ["Si", 0.0, 0.1667, 0.1103], ["C", 0.1667, 0.6667, 0.1241], ["C", 0.3333, 0.0, 0.1241], ["C", 0.1667, 0.1667, 0.1241], ["C", 0.3333, 0.5, 0.1241], ["C", 0.5, 0.8333, 0.1241], ["C", 0.5, 0.3333, 0.1241], ["C", 0.6667, 0.6667, 0.1241], ["C", 0.8333, 0.0, 0.1241], ["C", 0.6667, 0.1667, 0.1241], ["C", 0.8333, 0.5, 0.1241], ["C", 0.0, 0.8333, 0.1241], ["C", 0.0, 0.3333, 0.1241], ["Si", 0.1667, 0.6667, 0.1654], ["Si", 0.3333, 0.0, 0.1654], ["Si", 0.1667, 0.1667, 0.1654], ["Si", 0.3333, 0.5, 0.1654], ["Si", 0.5, 0.8333, 0.1654], ["Si", 0.5, 0.3333, 0.1654], ["Si", 0.6667, 0.6667, 0.1654], ["Si", 0.8333, 0.0, 0.1654], ["Si", 0.6667, 0.1667, 0.1654], ["Si", 0.8333, 0.5, 0.1654], ["Si", 0.0, 0.8333, 0.1654], ["Si", 0.0, 0.3333, 0.1654], ["C", 1.0, 0.5, 0.1791], ["C", 0.1667, 0.8333, 0.1791], ["C", 0.0, 0.0, 0.1791], ["C", 0.1667, 0.3333, 0.1791], ["C", 0.3333, 0.6667, 0.1791], ["C", 0.3333, 0.1667, 0.1791], ["C", 0.5, 0.5, 0.1791], ["C", 0.6667, 0.8333, 0.1791], ["C", 0.5, 1.0, 0.1791], ["C", 0.6667, 0.3333, 0.1791], ["C", 0.8333, 0.6667, 0.1791], ["C", 0.8333, 0.1667, 0.1791], ["Si", 1.0, 0.5, 0.2205], ["Si", 0.1667, 0.8333, 0.2205], ["Si", 0.0, 0.0, 0.2205], ["Si", 0.1667, 0.3333, 0.2205], ["Si", 0.3333, 0.6667, 0.2205], ["Si", 0.3333, 0.1667, 0.2205], ["Si", 0.5, 0.5, 0.2205], ["Si", 0.6667, 0.8333, 0.2205], ["Si", 0.5, 1.0, 0.2205], ["Si", 0.6667, 0.3333, 0.2205], ["Si", 0.8333, 0.6667, 0.2205], ["Si", 0.8333, 0.1667, 0.2205], ["C", 0.1667, 0.6667, 0.2343], ["C", 0.3333, 0.0, 0.2343], ["C", 0.1667, 0.1667, 0.2343], ["C", 0.3333, 0.5, 0.2343], ["C", 0.5, 0.8333, 0.2343], ["C", 0.5, 0.3333, 0.2343], ["C", 0.6667, 0.6667, 0.2343], ["C", 0.8333, 0.0, 0.2343], ["C", 0.6667, 0.1667, 0.2343], ["C", 0.8333, 0.5, 0.2343], ["C", 0.0, 0.8333, 0.2343], ["C", 0.0, 0.3333, 0.2343], ["H", 0.1667, 0.6667, 0.2578], ["H", 0.3333, 0.0, 0.2578], ["H", 0.1667, 0.1667, 0.2578], ["H", 0.3333, 0.5, 0.2578], ["H", 0.5, 0.8333, 0.2578], ["H", 0.5, 0.3333, 0.2578], ["H", 0.6667, 0.6667, 0.2578], ["H", 0.8333, 0.0, 0.2578], ["H", 0.6667, 0.1667, 0.2578], ["H", 0.8333, 0.5, 0.2578], ["H", 0.0, 0.8333, 0.2578], ["H", 0.0, 0.3333, 0.2578], ["O", 0.3296, 0.6546, 0.6368], ["N", 0.171, 0.4419, 0.8575], ["Al", 0.7179, 0.1318, 0.8206], ["Mg", 0.5241, 0.5202, 0.7248], ["Mg", 0.0615, 0.2183, 0.7701], ["Mg", 0.0048, 0.8394, 0.6563], ["Mg", 0.3343, 0.8903, 0.6619], ["O", 0.8303, 0.158, 0.6333], ["Mg", 0.4764, 0.2185, 0.8337], ["O", 0.0847, 0.0999, 0.8546], ["Mg", 0.2125, 0.1947, 0.821], ["Mg", 0.8041, 0.1577, 0.8908], ["Mg", 0.2643, 0.1542, 0.878], ["O", 0.7503, 0.5639, 0.7192], ["O", 0.057, 0.6371, 0.7308], ["N", 0.9896, 0.3059, 0.734], ["O", 0.0554, 0.0457, 0.7945], ["N", 0.1704, 0.4984, 0.6904], ["O", 0.1917, 0.8472, 0.7957], ["Mg", 0.767, 0.6684, 0.8557], ["Al", 0.6064, 0.8245, 0.8289], ["O", 0.6664, 0.9694, 0.9115], ["Al", 0.4501, 0.0256, 0.7113], ["O", 0.2019, 0.7455, 0.8621], ["Al", 0.172, 0.3466, 0.7115], ["O", 0.0029, 0.0614, 0.7367], ["O", 0.3203, 0.8495, 0.9168], ["Mg", 0.0147, 0.3444, 0.8255], ["O", 0.6782, 0.4951, 0.8802], ["O", 0.4297, 0.8605, 0.6978], ["Mg", 0.991, 0.815, 0.9342], ["O", 0.8231, 0.1726, 0.9648], ["Mg", 0.5201, 0.6657, 0.6566], ["Mg", 0.9941, 0.3375, 0.9402], ["O", 0.155, 0.9777, 0.9074], ["O", 0.0065, 0.0149, 0.963], ["O", 0.5003, 0.5016, 0.6368], ["O", 0.496, 0.3256, 0.7203], ["N", 0.3592, 0.0499, 0.8601], ["O", 0.6928, 0.3551, 0.9662], ["O", 0.5691, 0.5604, 0.7681], ["O", 0.8493, 0.4191, 0.6924], ["N", 0.9545, 0.6219, 0.9154], ["N", 0.7776, 0.594, 0.8152], ["Mg", 0.8326, 0.007, 0.9416], ["Al", 0.6421, 0.6436, 0.8017], ["N", 0.9988, 0.0147, 0.6387], ["Mg", 0.1608, 0.6681, 0.9369], ["Al", 0.8717, 0.1061, 0.7218], ["O", 0.1506, 0.8275, 0.9636], ["O", 0.5036, 0.5154, 0.9638], ["Al", 0.821, 0.4689, 0.8927], ["Mg", 0.8637, 0.9077, 0.765], ["Mg", 0.4821, 0.2147, 0.7591], ["Mg", 0.25, 0.8162, 0.7532], ["Mg", 0.905, 0.0109, 0.8293], ["O", 0.6806, 0.3238, 0.6366], ["Al", 0.3221, 0.4676, 0.8341], ["Mg", 0.342, 0.5098, 0.9404], ["O", 0.318, 0.1804, 0.6379], ["Mg", 0.4845, 0.4619, 0.8867], ["O", 0.7406, 0.8408, 0.8006], ["Al", 0.2607, 0.9007, 0.8853], ["O", 0.462, 0.0232, 0.7495], ["Mg", 0.3147, 0.9979, 0.9432], ["O", 0.0169, 0.4994, 0.635], ["O", 0.6799, 0.8426, 0.6362], ["Al", 0.16, 0.1823, 0.6525], ["Al", 0.6838, 0.364, 0.7143], ["Mg", 0.874, 0.3337, 0.7681], ["Al", 0.0119, 0.4696, 0.7117], ["O", 0.3745, 0.7266, 0.7573], ["O", 0.1466, 0.4983, 0.9112], ["Al", 0.9349, 0.7058, 0.7243], ["N", 0.7437, 0.847, 0.8591], ["O", 0.9067, 0.7429, 0.7613], ["Mg", 0.6242, 0.8743, 0.7064], ["Al", 0.1437, 0.3392, 0.8919], ["O", 0.8431, 0.1624, 0.8491], ["Al", 0.1133, 0.565, 0.8741], ["O", 0.8754, 0.1888, 0.7949], ["O", 0.5301, 0.6486, 0.9097], ["O", 0.9965, 0.5012, 0.9659], ["N", 0.1672, 0.3412, 0.9624], ["O", 0.2082, 0.3667, 0.8017], ["Mg", 0.3666, 0.5492, 0.7745], ["Al", 0.1682, 0.4988, 0.6517], ["Mg", 0.4917, 0.8624, 0.9382], ["O", 0.1643, 0.34, 0.635], ["Mg", 0.6686, 0.6749, 0.9441], ["Mg", 0.9747, 0.9925, 0.8887], ["N", 0.7863, 0.3123, 0.9166], ["Al", 0.1926, 0.0056, 0.7826], ["O", 0.1663, 0.8309, 0.6369], ["N", 0.4821, 0.6286, 0.8217], ["N", 0.0022, 0.1747, 0.9125], ["O", 0.7055, 0.3407, 0.754], ["O", 0.7234, 0.9655, 0.7445], ["O", 0.6755, 0.2741, 0.8233], ["Mg", 0.7373, 0.5359, 0.7634], ["Al", 0.8297, 0.0089, 0.6518], ["Mg", 0.3409, 0.8948, 0.8295], ["O", 0.3792, 0.3414, 0.8485], ["O", 0.3535, 0.165, 0.7954], ["O", 0.589, 0.1859, 0.6949], ["O", 0.9572, 0.4823, 0.8009], ["N", 0.5121, 0.0389, 0.9611], ["O", 0.1967, 0.9805, 0.7454], ["Al", 0.1327, 0.027, 0.7132], ["O", 0.2989, 0.0158, 0.6922], ["Al", 0.8175, 0.4534, 0.8264], ["O", 0.5063, 0.0067, 0.6373], ["Mg", 0.6873, 0.1601, 0.6615], ["Mg", 0.8431, 0.4913, 0.6537], ["Al", 0.1551, 0.1874, 0.9423], ["Mg", 0.9907, 0.6897, 0.7953], ["Mg", 0.3461, 0.651, 0.7153], ["O", 0.8272, 0.6532, 0.9648], ["Mg", 0.5505, 0.9175, 0.7695], ["O", 0.3109, 0.4498, 0.7365], ["N", 0.7841, 0.0468, 0.6867], ["Al", 0.6725, 0.8198, 0.8957], ["O", 0.8495, 0.6643, 0.6373], ["N", 0.555, 0.9549, 0.8157], ["O", 0.2992, 0.1593, 0.9617], ["Mg", 0.401, 0.2257, 0.6823], ["O", 0.5287, 0.6681, 0.6987], ["O", 0.8274, 0.8385, 0.9171], ["O", 0.3357, 0.6777, 0.9622], ["Al", 0.6771, 0.1966, 0.947], ["O", 0.999, 0.8481, 0.6988], ["O", 0.2952, 0.324, 0.9075], ["N", 0.1905, 0.2044, 0.6916], ["O", 0.9207, 0.4792, 0.8601], ["Al", 0.8513, 0.5059, 0.9469], ["O", 0.6649, 0.8407, 0.9642]]}, "structure_after_r2scan": {"lattice_angstrom": [[9.228, 5.328, 0.0], [-9.228, 5.328, 0.0], [0.0, 0.0, 45.669]], "sites_fractional": [["Si", 0.0035, 0.4989, 0.5988], ["Si", 0.1681, 0.832, 0.6007], ["Si", 0.0003, 0.9998, 0.6002], ["Si", 0.1676, 0.3327, 0.5978], ["Si", 0.3348, 0.6647, 0.5997], ["Si", 0.3345, 0.1674, 0.6014], ["Si", 0.5015, 0.4964, 0.6015], ["Si", 0.6693, 0.8317, 0.5994], ["Si", 0.5024, 0.0002, 0.6014], ["Si", 0.6676, 0.3281, 0.6011], ["Si", 0.8352, 0.664, 0.6011], ["Si", 0.8331, 0.1645, 0.5979], ["C", 0.1694, 0.6667, 0.5862], ["C", 0.3347, 0.0001, 0.5875], ["C", 0.1679, 0.1658, 0.5863], ["C", 0.3351, 0.499, 0.5861], ["C", 0.5011, 0.8319, 0.5871], ["C", 0.5018, 0.3308, 0.5873], ["C", 0.6685, 0.6642, 0.587], ["C", 0.8343, 0.9978, 0.5854], ["C", 0.6664, 0.1641, 0.5858], ["C", 0.8346, 0.4976, 0.5869], ["C", 0.0011, 0.8323, 0.587], ["C", 0.001, 0.3321, 0.5853], ["Si", 0.1673, 0.667, 0.5449], ["Si", 0.3338, 0.0005, 0.5457], ["Si", 0.167, 0.1663, 0.5449], ["Si", 0.334, 0.5, 0.5449], ["Si", 0.5, 0.8331, 0.5453], ["Si", 0.5003, 0.3327, 0.5456], ["Si", 0.6671, 0.6661, 0.5454], ["Si", 0.8334, 0.9991, 0.5445], ["Si", 0.6658, 0.1661, 0.5449], ["Si", 0.8332, 0.4995, 0.5453], ["Si", 1.0, 0.8332, 0.5454], ["Si", 1.0, 0.3332, 0.5443], ["C", 0.1667, 0.5, 0.5313], ["C", 0.3333, 0.8333, 0.5313], ["C", 0.1667, 1.0, 0.5313], ["C", 0.3333, 0.3333, 0.5313], ["C", 0.5, 0.6667, 0.5313], ["C", 0.5, 0.1667, 0.5313], ["C", 0.6667, 0.5, 0.5313], ["C", 0.8333, 0.8333, 0.5313], ["C", 0.6667, 1.0, 0.5313], ["C", 0.8333, 0.3333, 0.5313], ["C", 0.0, 0.6667, 0.5313], ["C", 0.0, 0.1667, 0.5313], ["Si", 0.1667, 0.5, 0.4898], ["Si", 0.3333, 0.8333, 0.4898], ["Si", 0.1667, 1.0, 0.4898], ["Si", 0.3333, 0.3333, 0.4898], ["Si", 0.5, 0.6667, 0.4898], ["Si", 0.5, 0.1667, 0.4898], ["Si", 0.6667, 0.5, 0.4898], ["Si", 0.8333, 0.8333, 0.4898], ["Si", 0.6667, 1.0, 0.4898], ["Si", 0.8333, 0.3333, 0.4898], ["Si", 0.0, 0.6667, 0.4898], ["Si", 0.0, 0.1667, 0.4898], ["C", 0.1667, 0.6667, 0.476], ["C", 0.3333, 0.0, 0.476], ["C", 0.1667, 0.1667, 0.476], ["C", 0.3333, 0.5, 0.476], ["C", 0.5, 0.8333, 0.476], ["C", 0.5, 0.3333, 0.476], ["C", 0.6667, 0.6667, 0.476], ["C", 0.8333, 0.0, 0.476], ["C", 0.6667, 0.1667, 0.476], ["C", 0.8333, 0.5, 0.476], ["C", 0.0, 0.8333, 0.476], ["C", 0.0, 0.3333, 0.476], ["Si", 0.1667, 0.6667, 0.4347], ["Si", 0.3333, 0.0, 0.4347], ["Si", 0.1667, 0.1667, 0.4347], ["Si", 0.3333, 0.5, 0.4347], ["Si", 0.5, 0.8333, 0.4347], ["Si", 0.5, 0.3333, 0.4347], ["Si", 0.6667, 0.6667, 0.4347], ["Si", 0.8333, 0.0, 0.4347], ["Si", 0.6667, 0.1667, 0.4347], ["Si", 0.8333, 0.5, 0.4347], ["Si", 0.0, 0.8333, 0.4347], ["Si", 0.0, 0.3333, 0.4347], ["C", 1.0, 0.5, 0.421], ["C", 0.1667, 0.8333, 0.421], ["C", 0.0, 0.0, 0.421], ["C", 0.1667, 0.3333, 0.421], ["C", 0.3333, 0.6667, 0.421], ["C", 0.3333, 0.1667, 0.421], ["C", 0.5, 0.5, 0.421], ["C", 0.6667, 0.8333, 0.421], ["C", 0.5, 1.0, 0.421], ["C", 0.6667, 0.3333, 0.421], ["C", 0.8333, 0.6667, 0.421], ["C", 0.8333, 0.1667, 0.421], ["Si", 1.0, 0.5, 0.3795], ["Si", 0.1667, 0.8333, 0.3795], ["Si", 0.0, 0.0, 0.3795], ["Si", 0.1667, 0.3333, 0.3795], ["Si", 0.3333, 0.6667, 0.3795], ["Si", 0.3333, 0.1667, 0.3795], ["Si", 0.5, 0.5, 0.3795], ["Si", 0.6667, 0.8333, 0.3795], ["Si", 0.5, 1.0, 0.3795], ["Si", 0.6667, 0.3333, 0.3795], ["Si", 0.8333, 0.6667, 0.3795], ["Si", 0.8333, 0.1667, 0.3795], ["C", 0.1667, 0.6667, 0.3657], ["C", 0.3333, 0.0, 0.3657], ["C", 0.1667, 0.1667, 0.3657], ["C", 0.3333, 0.5, 0.3657], ["C", 0.5, 0.8333, 0.3657], ["C", 0.5, 0.3333, 0.3657], ["C", 0.6667, 0.6667, 0.3657], ["C", 0.8333, 0.0, 0.3657], ["C", 0.6667, 0.1667, 0.3657], ["C", 0.8333, 0.5, 0.3657], ["C", 0.0, 0.8333, 0.3657], ["C", 0.0, 0.3333, 0.3657], ["H", 0.1667, 0.6667, 0.3423], ["H", 0.3333, 0.0, 0.3423], ["H", 0.1667, 0.1667, 0.3423], ["H", 0.3333, 0.5, 0.3423], ["H", 0.5, 0.8333, 0.3423], ["H", 0.5, 0.3333, 0.3423], ["H", 0.6667, 0.6667, 0.3423], ["H", 0.8333, 0.0, 0.3423], ["H", 0.6667, 0.1667, 0.3423], ["H", 0.8333, 0.5, 0.3423], ["H", 0.0, 0.8333, 0.3423], ["H", 0.0, 0.3333, 0.3423], ["Si", 0.0002, 0.4994, 0.0022], ["Si", 0.1617, 0.8312, 0.9996], ["Si", 0.0008, 0.0034, 0.9997], ["Si", 0.1664, 0.3357, 0.9988], ["Si", 0.3335, 0.6688, 0.9988], ["Si", 0.3252, 0.1658, 0.998], ["Si", 0.4973, 0.501, 0.9994], ["Si", 0.6634, 0.8348, 0.0002], ["Si", 0.5001, 0.0081, 0.998], ["Si", 0.6669, 0.3372, 0.0022], ["Si", 0.8308, 0.6661, 0.0016], ["Si", 0.8313, 0.1679, 0.0015], ["C", 0.1668, 0.6677, 0.0135], ["C", 0.3297, 0.0007, 0.0123], ["C", 0.1648, 0.1683, 0.0139], ["C", 0.3327, 0.5027, 0.0134], ["C", 0.4981, 0.8374, 0.0127], ["C", 0.4959, 0.3322, 0.0124], ["C", 0.6648, 0.6676, 0.0137], ["C", 0.8324, 0.0007, 0.0134], ["C", 0.6658, 0.1694, 0.0145], ["C", 0.8339, 0.5023, 0.0151], ["C", 0.9976, 0.8345, 0.0134], ["C", 0.9989, 0.333, 0.0143], ["Si", 0.1674, 0.6671, 0.055], ["Si", 0.3327, 0.0002, 0.0543], ["Si", 0.1666, 0.167, 0.0549], ["Si", 0.3332, 0.5007, 0.0547], ["Si", 0.4992, 0.834, 0.0545], ["Si", 0.4982, 0.3325, 0.0546], ["Si", 0.666, 0.6668, 0.0551], ["Si", 0.8334, 0.0002, 0.0551], ["Si", 0.6662, 0.1666, 0.0554], ["Si", 0.8336, 0.5004, 0.0559], ["Si", 0.9998, 0.834, 0.055], ["Si", 0.0001, 0.3331, 0.0554], ["C", 0.1667, 0.5, 0.0688], ["C", 0.3333, 0.8333, 0.0688], ["C", 0.1667, 1.0, 0.0688], ["C", 0.3333, 0.3333, 0.0688], ["C", 0.5, 0.6667, 0.0688], ["C", 0.5, 0.1667, 0.0688], ["C", 0.6667, 0.5, 0.0688], ["C", 0.8333, 0.8333, 0.0688], ["C", 0.6667, 1.0, 0.0688], ["C", 0.8333, 0.3333, 0.0688], ["C", 0.0, 0.6667, 0.0688], ["C", 0.0, 0.1667, 0.0688], ["Si", 0.1667, 0.5, 0.1103], ["Si", 0.3333, 0.8333, 0.1103], ["Si", 0.1667, 1.0, 0.1103], ["Si", 0.3333, 0.3333, 0.1103], ["Si", 0.5, 0.6667, 0.1103], ["Si", 0.5, 0.1667, 0.1103], ["Si", 0.6667, 0.5, 0.1103], ["Si", 0.8333, 0.8333, 0.1103], ["Si", 0.6667, 1.0, 0.1103], ["Si", 0.8333, 0.3333, 0.1103], ["Si", 0.0, 0.6667, 0.1103], ["Si", 0.0, 0.1667, 0.1103], ["C", 0.1667, 0.6667, 0.1241], ["C", 0.3333, 0.0, 0.1241], ["C", 0.1667, 0.1667, 0.1241], ["C", 0.3333, 0.5, 0.1241], ["C", 0.5, 0.8333, 0.1241], ["C", 0.5, 0.3333, 0.1241], ["C", 0.6667, 0.6667, 0.1241], ["C", 0.8333, 0.0, 0.1241], ["C", 0.6667, 0.1667, 0.1241], ["C", 0.8333, 0.5, 0.1241], ["C", 0.0, 0.8333, 0.1241], ["C", 0.0, 0.3333, 0.1241], ["Si", 0.1667, 0.6667, 0.1654], ["Si", 0.3333, 0.0, 0.1654], ["Si", 0.1667, 0.1667, 0.1654], ["Si", 0.3333, 0.5, 0.1654], ["Si", 0.5, 0.8333, 0.1654], ["Si", 0.5, 0.3333, 0.1654], ["Si", 0.6667, 0.6667, 0.1654], ["Si", 0.8333, 0.0, 0.1654], ["Si", 0.6667, 0.1667, 0.1654], ["Si", 0.8333, 0.5, 0.1654], ["Si", 0.0, 0.8333, 0.1654], ["Si", 0.0, 0.3333, 0.1654], ["C", 1.0, 0.5, 0.1791], ["C", 0.1667, 0.8333, 0.1791], ["C", 0.0, 0.0, 0.1791], ["C", 0.1667, 0.3333, 0.1791], ["C", 0.3333, 0.6667, 0.1791], ["C", 0.3333, 0.1667, 0.1791], ["C", 0.5, 0.5, 0.1791], ["C", 0.6667, 0.8333, 0.1791], ["C", 0.5, 1.0, 0.1791], ["C", 0.6667, 0.3333, 0.1791], ["C", 0.8333, 0.6667, 0.1791], ["C", 0.8333, 0.1667, 0.1791], ["Si", 1.0, 0.5, 0.2205], ["Si", 0.1667, 0.8333, 0.2205], ["Si", 0.0, 0.0, 0.2205], ["Si", 0.1667, 0.3333, 0.2205], ["Si", 0.3333, 0.6667, 0.2205], ["Si", 0.3333, 0.1667, 0.2205], ["Si", 0.5, 0.5, 0.2205], ["Si", 0.6667, 0.8333, 0.2205], ["Si", 0.5, 1.0, 0.2205], ["Si", 0.6667, 0.3333, 0.2205], ["Si", 0.8333, 0.6667, 0.2205], ["Si", 0.8333, 0.1667, 0.2205], ["C", 0.1667, 0.6667, 0.2343], ["C", 0.3333, 0.0, 0.2343], ["C", 0.1667, 0.1667, 0.2343], ["C", 0.3333, 0.5, 0.2343], ["C", 0.5, 0.8333, 0.2343], ["C", 0.5, 0.3333, 0.2343], ["C", 0.6667, 0.6667, 0.2343], ["C", 0.8333, 0.0, 0.2343], ["C", 0.6667, 0.1667, 0.2343], ["C", 0.8333, 0.5, 0.2343], ["C", 0.0, 0.8333, 0.2343], ["C", 0.0, 0.3333, 0.2343], ["H", 0.1667, 0.6667, 0.2578], ["H", 0.3333, 0.0, 0.2578], ["H", 0.1667, 0.1667, 0.2578], ["H", 0.3333, 0.5, 0.2578], ["H", 0.5, 0.8333, 0.2578], ["H", 0.5, 0.3333, 0.2578], ["H", 0.6667, 0.6667, 0.2578], ["H", 0.8333, 0.0, 0.2578], ["H", 0.6667, 0.1667, 0.2578], ["H", 0.8333, 0.5, 0.2578], ["H", 0.0, 0.8333, 0.2578], ["H", 0.0, 0.3333, 0.2578], ["O", 0.3273, 0.6519, 0.6369], ["N", 0.1725, 0.4285, 0.8571], ["Al", 0.7195, 0.1168, 0.8205], ["Mg", 0.5276, 0.5065, 0.7243], ["Mg", 0.063, 0.2017, 0.77], ["Mg", 0.0052, 0.8344, 0.656], ["Mg", 0.3344, 0.8739, 0.6608], ["O", 0.8303, 0.1532, 0.6334], ["Mg", 0.4794, 0.206, 0.8339], ["O", 0.0842, 0.0851, 0.8543], ["Mg", 0.2139, 0.1768, 0.8208], ["Mg", 0.7997, 0.1471, 0.8905], ["Mg", 0.2643, 0.1417, 0.8778], ["O", 0.7506, 0.5476, 0.7188], ["O", 0.0555, 0.6202, 0.7305], ["N", 0.9916, 0.2908, 0.7338], ["O", 0.057, 0.028, 0.7943], ["N", 0.1708, 0.4846, 0.6904], ["O", 0.1937, 0.8315, 0.7954], ["Mg", 0.7684, 0.654, 0.8559], ["Al", 0.6076, 0.8084, 0.8285], ["O", 0.6643, 0.9585, 0.9109], ["Al", 0.4478, 0.009, 0.7107], ["O", 0.2012, 0.7327, 0.8618], ["Al", 0.1731, 0.3328, 0.7115], ["O", 0.0044, 0.0455, 0.7367], ["O", 0.3181, 0.839, 0.9166], ["Mg", 0.0164, 0.3269, 0.8252], ["O", 0.6759, 0.4807, 0.8803], ["O", 0.4288, 0.8448, 0.6972], ["Mg", 0.989, 0.8076, 0.9345], ["O", 0.8216, 0.1665, 0.9647], ["Mg", 0.5223, 0.6619, 0.6567], ["Mg", 0.9919, 0.3306, 0.94], ["O", 0.1533, 0.966, 0.9071], ["O", 0.0047, 0.0094, 0.963], ["O", 0.4989, 0.4984, 0.6364], ["O", 0.4963, 0.3102, 0.7202], ["N", 0.3598, 0.0371, 0.8598], ["O", 0.6917, 0.35, 0.966], ["O", 0.5709, 0.5423, 0.7681], ["O", 0.8483, 0.4017, 0.6918], ["N", 0.9498, 0.6136, 0.9157], ["N", 0.7797, 0.5786, 0.8153], ["Mg", 0.8309, 0.9998, 0.9415], ["Al", 0.643, 0.6257, 0.8017], ["N", 0.9989, 0.0101, 0.6383], ["Mg", 0.1579, 0.6598, 0.9369], ["Al", 0.8738, 0.091, 0.7219], ["O", 0.1494, 0.8217, 0.9636], ["O", 0.5021, 0.5105, 0.9638], ["Al", 0.8213, 0.4589, 0.893], ["Mg", 0.8649, 0.8911, 0.7649], ["Mg", 0.4831, 0.1978, 0.7587], ["Mg", 0.2518, 0.8003, 0.7529], ["Mg", 0.9051, 0.9942, 0.8289], ["O", 0.6803, 0.3212, 0.6367], ["Al", 0.3222, 0.4509, 0.8337], ["Mg", 0.3403, 0.5028, 0.9404], ["O", 0.317, 0.1749, 0.6375], ["Mg", 0.4836, 0.4513, 0.8867], ["O", 0.7412, 0.8223, 0.8004], ["Al", 0.2597, 0.8883, 0.8849], ["O", 0.4633, 0.0065, 0.7488], ["Mg", 0.3123, 0.9903, 0.9427], ["O", 0.0171, 0.4964, 0.6352], ["O", 0.6793, 0.8389, 0.6359], ["Al", 0.1605, 0.1765, 0.6524], ["Al", 0.6836, 0.3476, 0.714], ["Mg", 0.8755, 0.3169, 0.7681], ["Al", 0.0106, 0.4526, 0.7115], ["O", 0.376, 0.7108, 0.7572], ["O", 0.1439, 0.4888, 0.9105], ["Al", 0.935, 0.6902, 0.724], ["N", 0.7449, 0.8331, 0.8588], ["O", 0.9079, 0.7262, 0.7611], ["Mg", 0.6248, 0.8629, 0.7065], ["Al", 0.1425, 0.3282, 0.8918], ["O", 0.8446, 0.1502, 0.8492], ["Al", 0.1153, 0.5521, 0.8732], ["O", 0.8766, 0.171, 0.7948], ["O", 0.5287, 0.6386, 0.9093], ["O", 0.9949, 0.4958, 0.9657], ["N", 0.1654, 0.3356, 0.9621], ["O", 0.2086, 0.3488, 0.8016], ["Mg", 0.3701, 0.5341, 0.7742], ["Al", 0.1674, 0.4925, 0.6518], ["Mg", 0.4907, 0.8557, 0.9381], ["O", 0.1641, 0.3349, 0.635], ["Mg", 0.6672, 0.6691, 0.9442], ["Mg", 0.9734, 0.9831, 0.8886], ["N", 0.7858, 0.3023, 0.9166], ["Al", 0.1944, 0.9892, 0.7822], ["O", 0.1663, 0.8272, 0.6366], ["N", 0.4829, 0.612, 0.8213], ["N", 0.0008, 0.1653, 0.9125], ["O", 0.7079, 0.3246, 0.7535], ["O", 0.7252, 0.949, 0.7445], ["O", 0.6776, 0.2594, 0.8231], ["Mg", 0.7394, 0.5193, 0.7632], ["Al", 0.8302, 0.0035, 0.6517], ["Mg", 0.343, 0.8826, 0.8292], ["O", 0.3788, 0.3257, 0.8484], ["O", 0.3554, 0.1479, 0.7951], ["O", 0.5877, 0.1701, 0.6949], ["O", 0.9588, 0.4652, 0.8011], ["N", 0.5105, 0.0332, 0.9607], ["O", 0.1996, 0.9659, 0.745], ["Al", 0.1338, 0.0122, 0.7129], ["O", 0.2976, 0.0006, 0.6917], ["Al", 0.8198, 0.4384, 0.8265], ["O", 0.5056, 0.0024, 0.6371], ["Mg", 0.6879, 0.1557, 0.661], ["Mg", 0.8424, 0.4873, 0.6542], ["Al", 0.1531, 0.1809, 0.9423], ["Mg", 0.9923, 0.674, 0.7954], ["Mg", 0.3476, 0.635, 0.7153], ["O", 0.8257, 0.6488, 0.965], ["Mg", 0.5517, 0.9016, 0.7695], ["O", 0.3142, 0.4363, 0.7361], ["N", 0.7858, 0.036, 0.6868], ["Al", 0.672, 0.8094, 0.8953], ["O", 0.8489, 0.6602, 0.6371], ["N", 0.5567, 0.9395, 0.8156], ["O", 0.2967, 0.1525, 0.9616], ["Mg", 0.3995, 0.2102, 0.6819], ["O", 0.5321, 0.6566, 0.6987], ["O", 0.8256, 0.8305, 0.9173], ["O", 0.3337, 0.6715, 0.9621], ["Al", 0.6764, 0.1908, 0.9472], ["O", 0.9989, 0.8328, 0.6987], ["O", 0.2934, 0.3131, 0.9076], ["N", 0.19, 0.1901, 0.6915], ["O", 0.9219, 0.4684, 0.8605], ["Al", 0.8488, 0.501, 0.9472], ["O", 0.6637, 0.8355, 0.9642]]}, "definitions": "The barrier for holes is the channel's valence edge less the insulator's, and that for electrons is the insulator's conduction edge less the channel's. By our own rule, the glass's valence edge passes over one filled level for every 20 anions, which in oxides usually puts it 0.2 to 0.7 eV under the highest, and with nitrogen can put it further. Its conduction edge passes over up to as many empty levels that are spread over fewer than ten atoms.", "run_times": ["r²SCAN and HSE06 on the channel's crystal (8 atoms): 8 s on 16 vCPUs (Intel Xeon).", "melt, quench and vibrations of the glass with PET-MAD, 6 runs (136 atoms): 2,741 to 2,899 s each on 4 vCPUs (AMD EPYC).", "r²SCAN relaxation of the glass in the DFT code, 6 runs (136 atoms): 230 to 442 s each on 16 vCPUs (Intel Xeon).", "levels of the glass in the DFT code, once with HSE06 and twice with dielectric-dependent PBE0, 6 runs (136 atoms): 457 to 921 s each on 16 vCPUs (Intel Xeon).", "melt and quench of the insulator on the channel with PET-MAD, 10 runs (304 atoms): 1,150 to 2,002 s each on 16 vCPUs (AMD EPYC).", "r²SCAN relaxation of the stack in the DFT code, 10 runs (400 atoms): 253 to 696 s each on 16 vCPUs (Intel Xeon)."]}